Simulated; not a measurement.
{"formula": "Sc8CTe4S3", "space_group": "R-3m", "property": "optical response and colour of a metal", "method": {"name": "r²SCAN", "program": "dft", "known_error": "In our tests on 21 metals, its reflectance near 633 nm missed the measured one by 4 percentage points in the median, but by 19 to 28 in copper, TiN and AuAl₂, and in an earlier test by 38 in VN."}, "notes": ["The spectrum is that of independent particles, without local fields or spin–orbit coupling. The free electrons' damping isn't calculated, but taken as 0.1 eV. The transitions between bands are smeared by 0.1 eV, and their lifetimes, which would smooth peaks and dips, are left out.", "A reflectance is a flat surface's at normal incidence, and the colour is that of its mirror reflection in daylight. They and ε are means over polarisations. The film is free-standing and has that mean ε, and the sunlight is AM1.5G. The sphere is far smaller than the wavelength, and a value for a range is a mean over photon energy. The dip is the lowest clear local minimum from 390 to 750 nm, and its place is only rough.", "The lowest plasmon is taken as the first energy at which ε₁ rises through zero with an ε₂ under 2, or under 5 if that zero is sharp. The strongest peak of energy loss can lie far higher. Over 8 eV ε₁ often grazes zero, so the plasmon can be many eV wide, and another zero could have counted. Its energy hasn't been tested against measurement."], "values": {"unscreened_plasma_energy_of_free_electrons_eV": 2.1, "least_unscreened_plasma_energy_over_polarisations_eV": 1.22, "polarisation_of_plasmon_and_onset": "across c", "lowest_plasmon_eV": 17.79, "interband_onset_eV": null, "reflectance_percent": {"450 nm": 28, "550 nm": 31, "633 nm": 36, "650 nm": 36}, "permittivity_at_633_nm": {"ε1": 4.2, "ε2": 10}, "dip_in_reflectance": {"wavelength_nm": 470, "reflectance_percent": 27}, "interband_ε2": {"0.5 eV": 34, "0.75 eV": 21, "1 eV": 16, "1.25 eV": 12, "1.5 eV": 11, "2 eV": 9.9, "3 eV": 7.9, "5 eV": 8.2}, "colour_CIELAB": {"L*": 63, "a*": 4, "b*": 5, "C*": 7}, "sunlight_absorbed_by_an_opaque_piece_percent": 58, "daylight_through_a_10_nm_film_percent": 46, "width_of_hyperbolic_range_eV": 0.0, "absorption_of_a_small_sphere_in_water_um2_per_um3": {"400 to 700 nm": 16, "700 to 1350 nm": 9.4}, "mean_interband_ε2_from_800_to_2500_nm": 17}, "structure": {"cell": {"a": 7.621, "c": 19.697}, "sites": [["Sc", "6c", 0, 0, 0.2663], ["Sc", "18h", 0.1507, 0.8493, 0.0637], ["C", "3a", 0, 0, 0], ["Te", "3b", 0, 0, 0.5], ["Te", "9d", 0.5, 0, 0.5], ["S", "9e", 0.5, 0, 0]], "relaxed_in": "r²SCAN", "starting_structure": "a calculated one from the Alexandria database"}, "ground_state": {"method": "r²SCAN", "program": "dft", "energy_above_hull_meV_per_atom": 50, "magnetic_order": "none"}, "notes_on_the_results": {"notes": ["The free electrons' plasma energy is 2.10 eV (2.4 across c and 1.2 along c). The plasmon is given for light polarised across c, where the crystal conducts best. That polarisation's ε₁ first rises through zero at 1.81 eV, but with an ε₂ of 6.6 that is too damped to count as a plasmon. The lowest zero that is sharp, or has little loss, is the plasmon at 17.79 eV.", "Up to 8 eV, the mean ε₂ of the transitions between bands has a local peak of 9.3 at 3.9 eV. For light polarised across c, the ε₂ of the transitions between bands is already over 1 at 0.3 eV, the lowest energy that is looked at, so no onset is given. A clear window, in which it stays under 1 just above the plasmon, is looked for only where the plasmon lies under 5 eV.", "At 633 nm, by axis, ε is 1.3 + 6.2i across c and 10 + 18i along c. Depending on the polarisation, it reflects 30% across c and 46% along c, a contrast of 16 points.", "Between 0.5 and 5 eV, a small sphere of it in water absorbs with its most prominent peak at 2.28 eV, where its cross-section for each volume is 18 μm² per μm³ and ε is 2.8 + 5.4i for the polarisation that absorbs most. By 5 eV that cross-section has risen further, to 44. The sphere's plasmon needs ε₁ near −3.5 and a small ε₂.", "From 0.34 eV to 1.81 eV, ε₁ is negative for one polarisation and positive for another, and that is the widest of several such stretches. But to count as hyperbolic it has to be larger in size than ε₂ in both, and no such range is 0.05 eV wide. Within that stretch it comes nearest at 0.39 eV, where ε is −32 + 62i across c and 4.8 + 8.4i along c."]}, "run_times": {"this_property": ["r²SCAN single point with independent-particle optics (16 atoms, 6×6×6 k-mesh, 223 bands, k·p interpolation between the k-points): 2.4 min on 4 vCPUs (AMD EPYC)."]}}